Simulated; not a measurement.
{"formula": "MgZr2Pd3", "space_group": "P4/mmm", "property": "plasma frequency and Fermi velocity", "method": {"name": "r²SCAN", "program": "The DFT code and BoltzTraP2 26.3.1", "known_error": "In our tests on 28 metals, its plasma frequencies missed the measured ones by 13% in the median and were mostly too high, most of all in the magnets Fe and FeSn, at 1.7 and 2.6 times the measured."}, "notes": ["BoltzTraP2 interpolated the bands from 462 irreducible k-points. The sums over the Fermi surface are at 300 K, without spin–orbit coupling. The plasma frequency is Drude's, unscreened. All electrons are taken to have one mean free path λ, which isn't calculated. Correlations that make electrons heavier are left out."], "structure": {"cell": {"a": 3.261, "c": 10.029}, "sites": [["Mg", "1a", 0, 0, 0], ["Zr", "2g", 0, 0, 0.3252], ["Pd", "1d", 0.5, 0.5, 0.5], ["Pd", "2h", 0.5, 0.5, 0.1591]], "relaxed_in": "r²SCAN", "starting_structure": "a calculated one from the Alexandria database"}, "values": {"plasma_frequency_eV": 5.06, "rms_fermi_velocity_1e5_m_per_s": 5.14, "resistivity_times_mean_free_path_1e-16_ohm_m2": 10.6, "lowest_plasma_frequency_eV": 3.97, "highest_plasma_frequency_eV": 5.52, "resistivity_times_mean_free_path_along_best_axis_1e-16_ohm_m2": 8.8, "resistivity_times_mean_free_path_along_worst_axis_1e-16_ohm_m2": 18.2}, "ground_state": {"method": "r²SCAN", "program": "dft", "energy_above_hull_meV_per_atom": 54, "magnetic_order": "none"}, "notes_on_the_results": {"notes": ["The plasma frequency is 5.52 eV in the ab plane and 3.97 along c, with a root mean square of 5.06. On their own k-mesh, these sums have 0.66 states per eV and atom at the Fermi level.", "The resistivity times λ is 8.80 × 10⁻¹⁶ Ω m² in the ab plane and 18.2 along c, with a harmonic mean of 10.6."]}, "run_times": {"this_property": ["r²SCAN single point with band energies, 4 runs (6 atoms, 392 k-points): from 16 s (bands at 84 k-points) to 38 s (bands at 192 k-points) on 4 vCPUs, summing to 2.0 min.", "r²SCAN single point with band energies (6 atoms, 392 k-points, bands at 462 k-points): 15 s on 16 vCPUs (Intel Xeon).", "BoltzTraP2, band interpolation and Boltzmann transport, 3 runs (6 atoms, 5 bands): from 7 s (84 irreducible k-points) to 10 s (462 irreducible k-points) on 4 vCPUs (AMD EPYC), summing to 25 s.", "Together these used 14 vCPU-minutes."]}}